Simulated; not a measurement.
{"formula": "SrHg4F12", "space_group": "Im-3", "property": "Bader charges", "method": {"name": "r²SCAN, with Bader's analysis of the density", "program": "our DFT code", "known_error": "In our tests on over 100 crystals, our DFT code's and VASP's mean charges of an element differed by 0.01 e in the median, and by about 0.3 e at most, in perchlorates, where our DFT code's match a calculation with all the electrons."}, "notes": ["A Bader charge is not an oxidation state: in a salt it's usually smaller, and in an alloy it also counts how the atoms share the space.", "Our own script averages the atoms' charges, and gives any maximum of the density on a bond between two like atoms of a non-metal or metalloid to those atoms.", "Electrons between the atoms, as in an electride, count as an atom's unless the density has a maximum there.", "The values leave out spin–orbit coupling.", "The remaining notes are on the crystal's structure and ground state.", "Without a U, r²SCAN can turn an insulating oxide or halide with moments into a metal.", "r²SCAN can give a metal moments that are too large, or that the real one lacks, and can choose the wrong order."], "caution": "The crystal's structure or ground state is in some doubt; see the notes after the results.", "structure": {"cell": {"a": 8.604}, "sites": [["Sr", "2a", 0, 0, 0], ["Hg", "8c", 0.25, 0.25, 0.25], ["F", "24g", 0, 0.1923, 0.2504]], "relaxed_in": "r²SCAN", "starting_structure": "a calculated one from the Alexandria database"}, "values": {"mean_charges_e": {"Sr": 1.76, "Hg": 1.51, "F": -0.65}, "mean_basin_volumes_Å3": {"Sr": 16.3, "Hg": 17.8, "F": 15.1}}, "ground_state": {"method": "r²SCAN", "program": "our DFT code", "energy_above_hull_meV_per_atom": 55, "magnetic_order": "ferromagnetic", "kind_of_order_is_decided_in_this_method": false}, "notes_on_the_results": {"notes": ["The basins leave out 16% of the cell, where the density is under 0.001 electrons per bohr³.", "The remaining notes are on the crystal's structure and ground state.", "The magnetic order is undecided, since the lowest states are too close to rank with confidence.", "The ground state's Fermi level lies about 0.4 eV below a gap of about 1.9 eV, with 2 holes between them for every 17 atoms."]}, "run_times": {"this_property": ["Our DFT code, r²SCAN single point with Bader charges (17 atoms, 256 k-points, spin-polarised): 31 s on 16 vCPUs (Intel Xeon)."]}}